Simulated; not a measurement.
{"formula": "TiVGa", "space_group": "P4/nmm", "property": "magnetic ground state among collinear orders", "method": {"name": "r²SCAN", "program": "dft", "known_error": "On metals of V to Ni other than oxides and halides in our tests, it told rightly whether a magnet has a net moment or is an antiferromagnet in 82 of 96, made strong magnets' net moments 14% too large on average, and gave moments to 13 of 22 that have no magnetic order. Its competing phases and elements may have used any of our builds. Put on one zero, their energies agreed within 0.13 meV per atom in nine of ten, but about one magnetic run in fifty ended in another state."}, "caution": "Some of these results are doubtful; see the notes after them.", "structure": {"origin_choice": 2, "cell": {"a": 3.124, "c": 9.182}, "sites": [["Ti", "2c", 0.25, 0.25, 0.0934], ["V", "2c", 0.25, 0.25, 0.4327], ["Ga", "2c", 0.25, 0.25, 0.726]], "relaxed_in": "r²SCAN", "starting_structure": "a calculated one from the Alexandria database"}, "values": {"magnetic_order": "none", "kind_of_order_is_decided_in_this_method": true, "net_moment_μB_per_formula_unit": 0.0, "list_of_orders": [{"order": "no moments", "energy_meV_per_magnetic_atom": 0}, {"order": "spins opposed in all of the V–V pairs at 2.53 Å (0.4 μB on V)", "energy_meV_per_magnetic_atom": 0.1}]}, "ground_state": {"method": "r²SCAN", "program": "dft", "energy_above_hull_meV_per_atom": 99}, "notes_on_the_results": {"notes": ["By their coarse meshes of k-points, the list's energies can be several meV off.", "This is the lowest state found from nine collinear starts. The list's distances and energies, per V, are from rougher runs with fewer k-points, on the structure relaxed from parallel spins."]}}